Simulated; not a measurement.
{"formula": "FrK2Cu3As2", "space_group": "R-3m", "property": "relaxed structure and formation energy", "method": {"name": "r²SCAN+rVV10", "program": "dft", "known_error": "On compounds with a large volume per atom in our tests, it missed measured formation enthalpies by 0.06 eV per atom and volumes by 1.7% on average."}, "notes": ["A learned potential took the relaxation's first steps, and DFT finished it. No distortion of lower symmetry was looked for, except any that an order of spins or orbitals brings, so the crystal may be unstable against one.", "The values with spin–orbit coupling rest on a further run, with no atom moved. All the others leave it out.", "The hull is built from a list of measured and predicted phases of these elements, in the same method. Most of those were relaxed by a learned potential and then loosely by DFT, which in a few left the potential's cell as it was.", "Our list of phases has no other structure of this formula, so none was compared.", "Nearly all the compounds of Fr from which the hull is built are copies of like elements' compounds, so a missing competing phase is likelier than usual.", "Francium has no stable isotope, so this crystal is radioactive.", "The gap in r²SCAN+rVV10 is typically 20 to 30% too narrow, by our tests."], "values": {"formation_energy_eV_per_atom": -0.374, "energy_above_hull_meV_per_atom": 0, "band_gap_eV": 1.23, "gap_is_direct": true, "least_direct_gap_eV": 1.23, "density_g_per_cm3": 5.17, "volume_Å3_per_atom": 25.77, "magnetic_order": "none", "formation_energy_with_spin_orbit_eV_per_atom": -0.376, "band_gap_with_spin_orbit_eV": 1.19, "least_direct_gap_with_spin_orbit_eV": 1.19, "dimensions_of_bonding": 3, "is_polar": false, "nearest_neighbours_Å": {"Cu–As": 2.33, "K–As": 3.38, "Fr–K": 3.75}, "neighbours": {"Fr": "6 K at 3.75 Å, 6 As at 3.86 Å and 6 Cu at 3.88 Å [FrAs₆ octahedron, angles 82 to 98°]", "K": "4 As (3 at 3.38 and 1 at 3.53 Å), 6 Cu at 3.45 Å, 1 K at 3.68 Å and 3 Fr at 3.75 Å", "Cu": "2 As at 2.33 Å (180° apart), 4 Cu at 2.92 Å, 4 K at 3.45 Å and 2 Fr at 3.88 Å", "As": "3 Cu at 2.33 Å, 4 K (3 at 3.38 and 1 at 3.53 Å) and 3 Fr at 3.86 Å"}, "lowest_mixture_of_other_formulas": [{"formula": "K3Cu3As2", "space_group": "R-3m", "share_of_atoms": 0.4, "formation_energy_eV_per_atom": -0.377, "structure_is_from": "the Materials Project"}, {"formula": "Fr5As4", "space_group": "C2/m", "share_of_atoms": 0.225, "formation_energy_eV_per_atom": -0.545, "structure_is_by_analogy": true}, {"formula": "K2CuAs", "space_group": "Cmcm", "share_of_atoms": 0.2, "formation_energy_eV_per_atom": -0.445, "structure_is_from": "the Materials Project"}, {"formula": "Cu", "share_of_atoms": 0.175}], "energy_above_that_mixture_meV_per_atom": -12}, "structure": {"cell": {"a": 5.839, "c": 20.944}, "sites": [["Fr", "3a", 0, 0, 0], ["K", "6c", 0, 0, 0.4122], ["Cu", "9d", 0.5, 0, 0.5], ["As", "6c", 0, 0, 0.2435]], "relaxed_in": "r²SCAN+rVV10", "before_relaxation": {"source": "a guess, made by putting other elements into another crystal's structure, with its cell estimated from like compounds, by learned potentials and a fit to DFT's volumes", "space_group": "R-3m", "cell": {"a": 5.91, "c": 20.989}, "sites": [["Fr", "3a", 0, 0, 0], ["K", "6c", 0, 0, 0.4109], ["Cu", "9d", 0.5, 0, 0.5], ["As", "6c", 0, 0, 0.2439]]}}, "notes_on_the_results": {"notes": ["The formation energy is relative to bcc Fr (a calculated form, as the solid has never been made), bcc K, fcc Cu and grey As.", "The relaxed crystal is itself among the listed phases, one built by analogy with a form of CsK₂Cu₃As₂.", "No moments survive from a start with parallel spins.", "The band gap is direct, at the zone-boundary point k = (0, 0, 1.5). Here k is in the reciprocal axes of the conventional cell."]}, "run_times": {"relaxation_and_ground_state": ["The learned potential PET-MAD, first guess at the structure, which DFT may not use (8 atoms): 12 s on 4 vCPUs (AMD EPYC).", "r²SCAN+rVV10 single point, 3 runs (8 atoms): from 18 s (36 k-points) to 30 s (50 k-points, spin-polarised) on 4 vCPUs (AMD EPYC), summing to 75 s.", "r²SCAN+rVV10 relaxation (8 atoms, 50 k-points, 6 steps): 83 s on 4 vCPUs (Intel Xeon).", "r²SCAN+rVV10 single point with band energies, 2 runs (8 atoms, 4×4×4 k-mesh): 28 s (bands at 12 k-points) and 39 s (bands at 48 k-points) on 4 vCPUs (Intel Xeon).", "r²SCAN+rVV10+SOC single point with band energies (8 atoms, 36 k-points, bands at 7 k-points): 65 s on 4 vCPUs (AMD EPYC).", "Together these used 20 vCPU-minutes."]}}